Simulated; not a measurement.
{"formula": "CaRh4Sb12", "space_group": "Im-3", "property": "Mössbauer parameters", "of": {"nucleus": "121Sb"}, "method": {"name": "r²SCAN", "program": "dft", "known_error": "In our tests its isomer shifts missed 16 measured ones by 0.5 mm/s on average, and its quadrupole couplings missed 83 measured ones of various elements, three of them Sb's, by 10% in the median."}, "notes": ["The parameters are for atoms at rest. Velocities are for the γ ray of 37.13 keV. The coupling is eQVzz, for the ground level's tabulated quadrupole moment Q of −543 mb (Stone, IAEA, INDC(NDS)-0833, 2021).", "The isomer shift is against InSb, from the density at the nucleus by a straight line that is fitted to the measured shifts of 16 sites. In our tests that line put InSb itself at +0.47 mm/s, and not at zero. How well it ranks similar crystals hasn't been tested.", "Spin–orbit coupling is left out, which can move the gradients at and beside Sb. In our tests it moved some heavy elements' by next to nothing, and Bi's in Bi₂Se₃ by over half."], "values": {"sites": {"Sb": {"isomer_shift_mm_per_s": -0.83, "quadrupole_coupling_mm_per_s": 6.06, "Vzz_1e21_V_per_m2": -13.8, "asymmetry": 0.41, "Vzz_axis": "along ⟨100⟩"}}}, "structure": {"cell": {"a": 9.382}, "sites": [["Ca", "2a", 0, 0, 0], ["Rh", "8c", 0.25, 0.25, 0.25], ["Sb", "24g", 0, 0.155, 0.3386]], "relaxed_in": "r²SCAN", "starting_structure": "a calculated one from the Alexandria database"}, "ground_state": {"method": "r²SCAN", "program": "dft", "energy_above_hull_meV_per_atom": 53, "magnetic_order": "none"}, "notes_on_the_results": {"notes": ["By Löwdin's projections, Sb's valence shell holds 1.69 s and 3.27 p electrons, of which the p orbital along the axis of Vzz holds 1.17 electrons, and the two across it 1.05 each on average. These counts move charge from anions to cations, so they compare only between sites with like neighbours, and to about 0.03 electron. In our tests an imbalance of under 0.2 electron followed the gradient poorly. In a few test crystals an s electron was worth about −19 mm/s of shift, and a p electron +1."]}, "run_times": {"this_property": ["r²SCAN single point with electric field gradients (17 atoms, 8×8×8 k-mesh): 16 s on 16 vCPUs (Intel Xeon).", "r²SCAN single point with electric field gradients (17 atoms, 6×6×6 k-mesh): 45 s on 4 vCPUs (Intel Xeon).", "r²SCAN single point (17 atoms, 6×6×6 k-mesh): 68 s on 4 vCPUs (Intel Xeon).", "Together these used 12 vCPU-minutes."]}}